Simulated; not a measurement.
{"formula": "Li2GeO3", "space_group": "Cmc2_1", "property": "relaxed structure and formation energy", "method": {"name": "r²SCAN", "program": "dft", "known_error": "On oxides and halides in our tests, it missed measured formation enthalpies by 0.07 eV per atom and volumes by 1% on average. Its competing phases and elements may have used one too. Put on one zero, their energies agreed within 0.13 meV per atom in nine of ten, but about one magnetic run in fifty ended in another state."}, "notes": ["A learned potential took the relaxation's first steps, and DFT finished it. No distortion of lower symmetry was looked for, except any that an order of spins or orbitals brings, so the crystal may be unstable against one.", "The hull is built from a list of measured and predicted phases of these elements, in the same method. Most of those were relaxed by a learned potential and then loosely by DFT, which in a few left the potential's cell as it was.", "A label such as O1 counts that element's sites, in the structure's order.", "The formation energy is relative to bcc Li, diamond Ge and O₂ molecules.", "The gap in r²SCAN is typically 20 to 30% too narrow, by our tests."], "structure": {"cell": {"a": 9.583, "b": 5.449, "c": 4.852}, "sites": [["Li", "8b", 0.1755, 0.158, 0], ["Ge", "4a", 0, 0.3209, 0.4912], ["O", "4a", 0, 0.3655, 0.8621], ["O", "8b", 0.1532, 0.1813, 0.3974]], "relaxed_in": "r²SCAN", "before_relaxation": {"source": "a measured one from the Crystallography Open Database", "space_group": "Cmc2_1", "cell": {"a": 9.634, "b": 5.481, "c": 4.843}, "sites": [["Li", "8b", 0.1758, 0.156, 0], ["Ge", "4a", 0, 0.3218, 0.4847], ["O", "4a", 0, 0.3685, 0.855], ["O", "8b", 0.1522, 0.1827, 0.3933]]}}, "values": {"formation_energy_eV_per_atom": -2.128, "energy_above_hull_meV_per_atom": 5, "cohesive_energy_eV_per_atom": 4.72, "band_gap_eV": 4.48, "gap_is_direct": false, "least_direct_gap_eV": 4.58, "density_g_per_cm3": 3.53, "volume_Å3_per_atom": 10.56, "magnetic_order": "none", "dimensions_of_bonding": 3, "is_polar": true, "nearest_neighbours_Å": {"Ge–O": 1.72, "Li–O": 1.93}, "neighbours": {"Li": "4 O (2 at 1.93, 1 at 1.94 and 1 at 2.13 Å) [LiO₄ tetrahedron, uneven bonds, angles 101 to 118°]", "Ge": "4 O (2 at 1.72 and 2 at 1.82 Å) [GeO₄ tetrahedron, angles 102 to 118°]", "O1": "2 Ge at 1.82 Å (118° apart) and 2 Li at 2.13 Å", "O2": "1 Ge at 1.72 Å and 3 Li (2 at 1.93 and 1 at 1.94 Å)"}, "shortest_distances_of_other_pairs_Å": {"Li–Li": 2.98, "Li–Ge": 3.05, "Ge–Ge": 3.11}, "lowest_mixture_of_other_formulas": [{"formula": "Li6Ge2O7", "space_group": "P2_1/c", "share_of_atoms": 0.682, "formation_energy_eV_per_atom": -2.136, "structure_is_from": "the Materials Project"}, {"formula": "Li4Ge5O12", "space_group": "P-1", "share_of_atoms": 0.318, "formation_energy_eV_per_atom": -1.997, "structure_is_from": "the Materials Project"}], "energy_above_that_mixture_meV_per_atom": -36}, "measured": ["Measured at an unlisted temperature: a = 9.634 Å, b = 5.481 Å and c = 4.843 Å (Zeitschrift für Kristallographie 154, 77, 1981; COD 8103600). The relaxed volume is 0.9% smaller. In the measured cell, the relaxed fractional coordinates put every atom within 0.03 Å of its measured place.", "The measured optical gap is 6 eV, at an unstated temperature, from the intrinsic absorption, on a crystal, taken here to be of the form with space group Cmc2_1 (Trukhin et al., Journal of Luminescence, 1997).", "The measured melting point is 1512 K (quoted by Kracek, U.S. Geological Survey Bulletin 1144-D, 1963).", "Measured: density 3.53 g/cm³ (294 K).", "Measured: density 3.53 g/cm³ (orthorhombic).", "Measured: optical gap 6.0 eV.", "Measured: volume 10.66 Å³/atom (diffraction)."], "notes_on_the_results": {"notes": ["Through its 4 O, Li shares corners with 7 Li (Li–O–Li 100 to 106°) and 5 Ge. Through its 4 O, Ge shares corners with 10 Li and 2 Ge (Ge–O–Ge 118°).", "The crystal lies 5 meV per atom above another structure of this formula, one built by analogy with a form of Li₂SnO₃, in space group C2/c. That structure has a formation energy of −2.133 eV per atom and 8.4 Å³ per atom, and is listed with 24 atoms in its primitive cell. On its own mesh of k-points, that structure's gap is 5.4 eV in r²SCAN.", "The relaxed crystal is itself among the listed phases, one from the Materials Project, and the Materials Project or the COD lists a sample in its space group.", "No moments survive from a start with parallel spins.", "The band gap is indirect, from the zone-boundary point k = (0, 0, 0.5) to Γ. The least direct gap lies at Γ. Here k is in the reciprocal axes of the conventional cell."]}, "run_times": {"relaxation_and_ground_state": ["r²SCAN single point, 2 runs (12 atoms): 13 s (300 k-points) and 15 s (96 k-points, spin-polarised) on 4 vCPUs (Intel Xeon 6975P-C).", "r²SCAN relaxation (12 atoms, 96 k-points, 6 steps): 12 s on 4 vCPUs (Intel Xeon 6975P-C).", "r²SCAN single point with band energies, 3 runs (12 atoms, 96 k-points): from 8 s (bands at 17 k-points) to 17 s (bands at 101 k-points) on 4 vCPUs (AMD EPYC), summing to 35 s.", "Together these used 5.0 vCPU-minutes."]}}